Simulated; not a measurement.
{"formula": "LiCaTa2O6F", "space_group": "Imma", "property": "spin–orbit splittings at the band edges", "method": {"name": "r²SCAN with spin–orbit coupling", "program": "dft", "known_error": "In our tests on 11 semiconductors with no atom heavier than tellurium, r²SCAN's split-off energies were typically 5% under the measured ones (in Carrier and Wei, arXiv:cond-mat/0403409), while its gaps are usually too narrow, and its spin splittings have had only one test against measurement (Sakano et al., arXiv:1205.3005)."}, "notes": ["The bands, and so the gap, were made self-consistent with spin–orbit coupling, with no atom moved.", "The crystal has an inversion, which with time reversal keeps every level twofold, so no band's spins are split.", "Coordinates of k are in the reciprocal axes of the conventional cell.", "The remaining notes are on the crystal's structure and ground state.", "In a wide-gap oxide of Ti, V, Nb, Ta, Mo or W, the gap in r²SCAN is typically 0 to 15% below the measured edge of absorption, by our tests."], "structure": {"cell": {"a": 7.282, "b": 7.383, "c": 10.339}, "sites": [["Li", "4c", 0.25, 0.25, 0.25], ["Ca", "4a", 0, 0, 0], ["Ta", "4b", 0, 0, 0.5], ["Ta", "4d", 0.25, 0.25, 0.75], ["O", "4e", 0, 0.25, 0.4349], ["O", "4e", 0, 0.25, 0.8244], ["O", "16j", 0.1979, 0.058, 0.6237], ["F", "4e", 0, 0.25, 0.1316]], "relaxed_in": "r²SCAN", "starting_structure": "a calculated one from the Materials Project"}, "values": {"r²SCAN_gap_without_the_coupling_eV": 4.26, "r²SCAN_gap_with_the_coupling_eV": 4.18, "valence_top_at": "near k = (0, 0.75, 0)", "conduction_bottom_at": "Γ", "valence_spin_splitting_meV": 0, "valence_spin_splitting_coefficient_α_eV_Å": 0, "conduction_spin_splitting_meV": 0, "conduction_spin_splitting_coefficient_α_eV_Å": 0}, "ground_state": {"method": "r²SCAN", "program": "dft", "energy_above_hull_meV_per_atom": 40, "magnetic_order": "none"}, "notes_on_the_results": {"notes": ["Without the coupling, neither edge is a threefold level that lies clear of the other bands, so no split-off energy is given."]}, "run_times": {"this_property": ["r²SCAN+SOC single point with band energies (22 atoms, 45 k-points, with a search for the band edges over many further k-points): 17 s on 16 vCPUs (AMD EPYC)."]}}